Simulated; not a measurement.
{"formula": "NiZn2Si2", "space_group": "C2/m", "property": "plasma frequency and Fermi velocity", "method": {"name": "r²SCAN", "program": "The DFT code and BoltzTraP2 26.3.1", "known_error": "In our tests on 28 metals, its plasma frequencies missed the measured ones by 13% in the median and were mostly too high, most of all in the magnets Fe and FeSn, at 1.7 and 2.6 times the measured."}, "notes": ["BoltzTraP2 interpolated the bands from 8938 irreducible k-points. The sums over the Fermi surface are at 300 K, without spin–orbit coupling. The plasma frequency is Drude's, unscreened. All electrons are taken to have one mean free path λ, which isn't calculated. Correlations that make electrons heavier are left out."], "structure": {"cell": {"a": 8.51, "b": 3.619, "c": 9.13, "beta": 96.87}, "sites": [["Ni", "4i", 0.1936, 0, 0.3152], ["Zn", "4i", 0.0951, 0, 0.6989], ["Zn", "4i", 0.4305, 0, 0.8511], ["Si", "4i", 0.2808, 0, 0.0857], ["Si", "4i", 0.3616, 0, 0.5361]], "relaxed_in": "r²SCAN", "starting_structure": "a calculated one from the Alexandria database"}, "values": {"plasma_frequency_eV": 4.67, "rms_fermi_velocity_1e5_m_per_s": 7.11, "resistivity_times_mean_free_path_1e-16_ohm_m2": 17.6, "lowest_plasma_frequency_eV": 3.64, "highest_plasma_frequency_eV": 5.59, "resistivity_times_mean_free_path_along_best_axis_1e-16_ohm_m2": 13.0, "resistivity_times_mean_free_path_along_worst_axis_1e-16_ohm_m2": 24.6}, "ground_state": {"method": "r²SCAN", "program": "dft", "energy_above_hull_meV_per_atom": 115, "magnetic_order": "none"}, "notes_on_the_results": {"notes": ["The plasma frequency is 5.59 eV along b, 4.59 at 4° from the normal to the ab plane and 3.64 at 4° from a, with a root mean square of 4.67. On their own k-mesh, these sums have 0.23 states per eV and atom at the Fermi level.", "The resistivity times λ is 13.0 × 10⁻¹⁶ Ω m² along b, 18.6 along c and 24.6 normal to the bc plane, with a harmonic mean of 17.6."]}, "run_times": {"this_property": ["r²SCAN single point with band energies, 14 runs (10 atoms, 384 k-points): from 6 s (bands at 148 k-points) to 41 s (bands at 1,787 k-points) on 16 vCPUs, summing to 5.0 min.", "BoltzTraP2, band interpolation and Boltzmann transport, 3 runs (10 atoms, 5 bands): from 8 s (148 irreducible k-points) to 15 s (1,129 irreducible k-points) on 4 vCPUs (Intel Xeon), summing to 34 s.", "BoltzTraP2, band interpolation and Boltzmann transport, 2 runs (10 atoms, 5 bands): 33 s (3,302 irreducible k-points) and 3.4 min (8,938 irreducible k-points) on 32 vCPUs.", "Together these used 3.5 vCPU-hours."]}}